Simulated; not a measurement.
{"formula": "Hf5TiC6", "space_group": "C2/m", "property": "electric field gradients and quadrupole couplings", "method": {"name": "r²SCAN", "program": "dft", "known_error": "In our tests on 74 crystals, 83 quadrupole couplings of various elements lay typically 10% from the measured ones, and within 25% four times in five, though small ones can be far off."}, "notes": ["The gradients are for atoms at rest. Vzz is the tensor's principal value of largest size. A coupling is the size of eQVzz/h, for the isotope's tabulated quadrupole moment Q (Stone, IAEA, INDC(NDS)-0833, 2021). A site's number counts its element's sites in the structure's order.", "Spin–orbit coupling is left out, which can move the gradients at and beside Hf. In our tests it moved some heavy elements' by next to nothing, and Bi's in Bi₂Se₃ by over half."], "caution": "Some of these results are doubtful; see the notes after them.", "structure": {"cell": {"a": 5.627, "b": 9.749, "c": 5.627, "beta": 109.45}, "sites": [["Hf", "2a", 0, 0, 0], ["Hf", "4g", 0, 0.334, 0], ["Hf", "4h", 0, 0.1667, 0.5], ["Ti", "2d", 0, 0.5, 0.5], ["C", "4i", 0.2539, 0, 0.7471], ["C", "8j", 0.2463, 0.3358, 0.7463]], "relaxed_in": "r²SCAN", "starting_structure": "a calculated one from the Alexandria database"}, "values": {"sites": {"Hf1": {"Vzz_1e21_V_per_m2": 4.66, "asymmetry": 0.47, "isotope": "177Hf", "quadrupole_coupling_size_MHz": 379, "highest_NQR_line_MHz": 79.4}, "Hf2": {"Vzz_1e21_V_per_m2": -2.71, "asymmetry": 0.02, "isotope": "177Hf", "quadrupole_coupling_size_MHz": 221, "highest_NQR_line_MHz": 47.3}, "Hf3": {"Vzz_1e21_V_per_m2": -1.06, "asymmetry": 0.17, "isotope": "177Hf", "quadrupole_coupling_size_MHz": 86.1, "highest_NQR_line_MHz": 18.4}, "Ti": {"Vzz_1e21_V_per_m2": 0.04, "asymmetry": 0.72, "Vzz_axis": "at 16° to its shortest bond (to C)", "isotope": "49Ti", "quadrupole_coupling_size_MHz": 0.263, "highest_NQR_line_MHz": 0.053}, "C1": {"Vzz_1e21_V_per_m2": 0.43, "asymmetry": 0.23}, "C2": {"Vzz_1e21_V_per_m2": 0.44, "asymmetry": 0.14}}}, "ground_state": {"method": "r²SCAN", "program": "dft", "energy_above_hull_meV_per_atom": 29, "magnetic_order": "none"}, "notes_on_the_results": {"notes": ["At Ti, a coarser mesh of k-points changes the gradient by 47%.", "At Hf1, Hf2, Hf3, C1 and C2, a coarser mesh of k-points may change the gradient by up to a quarter, or by 0.04 × 10²¹ V/m² where it is small."]}, "run_times": {"this_property": ["r²SCAN single point with electric field gradients, 2 runs (12 atoms): 16 s (600 k-points) and 21 s (1,440 k-points) on 16 vCPUs (AMD EPYC)."]}}